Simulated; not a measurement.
{"material": "amorphous SiO₂/largely crystalline HfO₂ with an oxide layer of 75% Be and 25% In", "family": "dipole layers between amorphous silica and largely crystalline hafnia", "design": {"dopant": "In", "codopant": "Be", "share": 75}, "added_cations_1e14_per_cm2": {"Be": 5.44, "In": 1.81}, "method": "Learned potentials made this structure. NEP89 quenched the two films, and PET-MAD relaxed them, and then, with every mass set to 25 u, melted the middle of the stack at 5000 K, held it at 3200 K for 4.5 ps, cooled it to 1400 K in 9 ps and then to 100 K, and relaxed it. r²SCAN at 500 eV (PAW, Γ point, dipole correction) then relaxed it for up to 12 steps, towards 0.12 eV/Å. Atoms tagged 0 stayed where the potentials put them, and those tagged 2 moved as one body. The undoped stacks' and crystalline oxides' values were calculated beforehand in the DFT code, with the same PAW files. A threshold shift is the vacuum step of a blank, which is the same stack with a layer of HfO₂, less this stack's.", "check_against_measurements": "This method missed its check: for six elements, differences between mean shifts were 0.32 V off, where 0.25 was allowed and predicting no change gives 0.44. That supports a large change's direction, and not its size. The other quantities are unchecked. No measured shift was compared for Be. No measured shift was compared for In.", "limits": "There is no silicon channel, gate metal or fixed charge, and the layer was put at the interface by hand. The potentials have no explicit long-range electrostatics. PET-MAD's energies favour large dipoles more than r²SCAN's do, so it probably exaggerates differences between layers. The slab's free faces can set its gap. The melt's height is fixed by an assumed volume for each oxide, which the added thickness mostly repeats.", "note": "This is one small glass. Its step scatters from glass to glass by 0.6 to 1.2 V, depending on the layer, so only the mean of many is a prediction. A state's shares are as the DFT code divides it among the atoms, and another division would give other shares.", "zero_of_the_shifts": "The blank only adds HfO₂ to HfO₂, which should shift nothing, yet its vacuum step lies 0.26 ± 0.05 V from that of the stack with no layer, for an unknown cause. So the zero of these shifts is unsure by about that much, and those from the blank were mostly more negative than the measured ones.", "threshold_shift_of_all_cells_V": {"mean": 0.143, "standard_error": 0.076, "cells": 128, "mean_from_the_stack_with_no_layer": 0.407}, "r2SCAN": {"vacuum_step_hafnia_less_silica_eV": -2.532, "slab_gap_eV": 3.78, "highest_filled_state_shares": {"O": 0.94, "Si": 0.02, "Hf": 0.0, "Be": 0.03, "In": 0.0}, "lowest_empty_state_shares": {"O": 0.41, "Si": 0.0, "Hf": 0.59, "Be": 0.0, "In": 0.0}, "threshold_shift_V": 0.703, "largest_force_left_eV_per_angstrom": 0.1, "dopants": {"Be": {"effective_coordination_number": 2.86, "oxygen_bond_angstrom": 1.527, "share_of_its_oxygens_on_Si": 0.62, "share_of_its_oxygens_on_Hf": 0.56}, "In": {"effective_coordination_number": 4.35, "oxygen_bond_angstrom": 2.083, "share_of_its_oxygens_on_Si": 0.7, "share_of_its_oxygens_on_Hf": 0.4}}, "Si_O_Si_bridges": 38, "oxygens_on_one_Si": 20, "O_O_bonds": 0}, "structure_from_the_learned_potentials": {"cell_angstrom": [10.5, 10.5, 28.0], "elements": "O O Si O O Si O O O O Si Si O Si O O Si Si Si O Si O O O Si Si O O O O Si Si O O O O Si O O O O O Si O Si Si O Si O O O O Si O O O O O O O O Si O Si Si Si O O Si O O O O O Hf O O O O O O Hf Hf Hf Hf O Hf Hf O O O O O O O Hf O Hf O O O O O O Hf O Hf Hf O O Hf O Hf O O O O O Hf Hf Hf O O Hf O O O Hf O O O Hf Hf O O Hf O O O O Hf Hf O O O Be O O O Be Be Be O Be In O O In Be O O", "tags": "10011100110111100111001010010100011010000001010000110001011001111111010121122121211112211111222221211221122211222122111111112222111221221211222211111111111111111", "positions_angstrom": [[1.857, 5.688, 11.768], [4.109, 6.675, 7.406], [1.584, 4.051, 7.929], [5.593, 10.055, 12.376], [6.596, 6.723, 11.086], [1.685, 4.215, 11.092], [2.352, 7.379, 5.653], [8.678, 5.124, 7.546], [2.91, 3.352, 11.748], [8.814, 3.394, 9.62], [1.629, 8.667, 6.373], [9.275, 4.333, 15.195], [8.431, 10.34, 16.229], [2.218, 8.946, 9.415], [5.156, 2.185, 12.634], [1.655, 8.47, 7.999], [7.398, 9.168, 8.462], [3.354, 7.504, 14.351], [4.576, 0.73, 12.073], [4.181, 4.212, 13.947], [3.836, 0.393, 6.231], [2.869, 3.189, 7.461], [3.482, 7.577, 12.716], [0.127, 3.354, 7.765], [2.813, 6.94, 11.391], [7.943, 5.652, 6.182], [7.91, 9.407, 5.362], [10.056, 2.933, 15.14], [6.96, 10.434, 7.542], [3.86, 9.12, 9.449], [5.672, 6.67, 7.826], [6.789, 10.482, 5.921], [5.194, 10.15, 5.681], [1.996, 0.081, 9.564], [4.608, 6.632, 14.935], [5.534, 3.272, 6.587], [7.439, 10.472, 14.915], [0.074, 8.82, 5.885], [6.182, 8.06, 8.521], [6.534, 6.389, 6.494], [7.602, 4.289, 5.31], [2.514, 9.981, 5.979], [3.943, 3.288, 6.232], [4.412, 1.061, 10.466], [9.007, 8.393, 6.088], [3.707, 3.388, 15.414], [3.984, 0.674, 7.836], [2.973, 6.073, 6.4], [8.116, 2.613, 7.213], [3.692, 1.853, 5.477], [10.126, 5.7, 15.152], [1.856, 4.334, 9.502], [9.042, 3.619, 8.06], [3.614, 4.779, 5.577], [7.008, 1.477, 5.277], [4.019, 6.46, 10.401], [8.846, 6.849, 5.535], [1.815, 7.974, 10.625], [8.591, 4.409, 16.709], [8.65, 8.45, 7.686], [5.913, 5.393, 8.794], [3.642, 0.25, 9.331], [3.157, 0.514, 12.794], [9.176, 3.619, 11.188], [4.376, 3.55, 12.347], [5.49, 5.756, 10.396], [7.492, 1.574, 14.494], [5.315, 4.504, 11.452], [7.038, 2.917, 6.047], [7.767, 9.624, 9.927], [1.665, 5.462, 7.151], [4.931, 2.373, 15.594], [0.43, 5.942, 22.717], [8.05, 9.615, 13.721], [2.548, 4.187, 18.562], [8.071, 7.684, 20.708], [5.35, 0.688, 20.903], [3.56, 4.426, 16.678], [8.115, 2.432, 22.663], [4.101, 9.436, 19.03], [0.425, 2.442, 22.722], [5.023, 9.281, 16.98], [2.399, 7.95, 18.64], [0.008, 6.068, 17.39], [5.049, 6.022, 17.261], [0.423, 9.445, 22.723], [6.823, 4.183, 22.29], [7.674, 7.726, 18.459], [9.352, 9.497, 19.103], [10.153, 0.716, 17.643], [3.673, 0.351, 16.818], [6.703, 5.735, 18.533], [8.071, 4.181, 20.705], [8.115, 9.429, 22.669], [5.35, 4.188, 20.9], [1.573, 7.694, 22.294], [0.1, 0.69, 20.906], [3.136, 0.82, 18.65], [2.82, 7.699, 20.707], [4.057, 2.563, 19.097], [3.629, 8.922, 15.068], [8.07, 0.68, 20.71], [5.35, 7.691, 20.902], [9.101, 2.481, 19.145], [6.769, 2.983, 15.812], [0.098, 7.693, 20.907], [4.235, 2.439, 21.189], [6.821, 7.684, 22.293], [0.99, 0.239, 15.56], [5.991, 4.826, 15.806], [1.571, 0.693, 22.297], [8.12, 5.928, 22.663], [9.486, 2.438, 21.192], [7.069, 2.375, 17.681], [5.674, 2.436, 22.717], [2.866, 9.444, 22.668], [7.977, 3.976, 14.267], [0.837, 4.197, 17.228], [8.005, 4.151, 18.642], [10.237, 9.281, 16.207], [0.734, 2.137, 16.497], [10.197, 8.248, 14.484], [5.989, 10.173, 15.487], [8.183, 0.682, 18.416], [2.821, 4.191, 20.704], [2.871, 5.943, 22.658], [2.868, 2.446, 22.666], [9.488, 5.937, 21.191], [0.962, 7.912, 17.112], [6.261, 7.629, 17.008], [4.053, 5.655, 19.002], [9.484, 9.44, 21.195], [6.82, 0.683, 22.294], [6.782, 9.679, 18.343], [5.677, 5.937, 22.714], [4.238, 5.94, 21.186], [9.269, 5.81, 19.002], [0.1, 4.188, 20.906], [1.528, 6.063, 18.762], [1.577, 9.821, 18.805], [1.576, 4.191, 22.292], [4.234, 9.44, 21.193], [5.673, 9.436, 22.721], [2.821, 0.697, 20.711], [8.538, 7.634, 12.341], [0.487, 6.874, 14.53], [1.957, 6.792, 14.655], [3.756, 7.619, 17.267], [8.71, 5.072, 11.618], [8.118, 2.58, 13.435], [8.04, 6.363, 11.662], [9.003, 8.429, 13.513], [2.387, 2.494, 15.251], [5.156, 5.318, 14.611], [2.947, 0.332, 14.769], [9.018, 7.618, 17.062], [0.299, 3.525, 11.438], [7.027, 8.903, 11.638], [0.186, 10.366, 18.84], [1.733, 2.209, 18.275], [8.532, 2.442, 12.057]]}, "structure_after_r2SCAN": {"cell_angstrom": [10.5, 10.5, 28.0], "elements": "O O Si O O Si O O O O Si Si O Si O O Si Si Si O Si O O O Si Si O O O O Si Si O O O O Si O O O O O Si O Si Si O Si O O O O Si O O O O O O O O Si O Si Si Si O O Si O O O O O Hf O O O O O O Hf Hf Hf Hf O Hf Hf O O O O O O O Hf O Hf O O O O O O Hf O Hf Hf O O Hf O Hf O O O O O Hf Hf Hf O O Hf O O O Hf O O O Hf Hf O O Hf O O O O Hf Hf O O O Be O O O Be Be Be O Be In O O In Be O O", "tags": "10011100110111100111001010010100011010000001010000110001011001111111010121122121211112211111222221211221122211222122111111112222111221221211222211111111111111111", "positions_angstrom": [[1.871, 5.588, 11.78], [4.109, 6.675, 7.406], [1.584, 4.051, 7.929], [5.688, 9.969, 12.389], [6.628, 6.632, 11.105], [1.694, 4.126, 11.077], [2.352, 7.379, 5.653], [8.678, 5.124, 7.546], [2.944, 3.25, 11.671], [8.817, 3.386, 9.62], [1.629, 8.667, 6.373], [9.23, 4.172, 15.101], [8.42, 10.178, 16.172], [2.227, 8.904, 9.419], [5.209, 2.1, 12.595], [1.655, 8.47, 7.999], [7.398, 9.168, 8.462], [3.347, 7.343, 14.315], [4.66, 0.627, 12.045], [4.164, 4.092, 13.886], [3.836, 0.393, 6.231], [2.869, 3.189, 7.461], [3.458, 7.498, 12.695], [0.127, 3.354, 7.765], [2.803, 6.85, 11.366], [7.943, 5.652, 6.182], [7.91, 9.407, 5.362], [9.996, 2.759, 15.063], [6.96, 10.434, 7.542], [3.872, 9.05, 9.414], [5.672, 6.67, 7.826], [6.789, 10.482, 5.921], [5.194, 10.15, 5.681], [2.04, 0.035, 9.615], [4.631, 6.491, 14.867], [5.534, 3.272, 6.587], [7.429, 10.286, 14.85], [0.074, 8.82, 5.885], [6.182, 8.06, 8.521], [6.534, 6.389, 6.494], [7.602, 4.289, 5.31], [2.514, 9.981, 5.979], [3.943, 3.288, 6.232], [4.501, 0.952, 10.446], [9.007, 8.393, 6.088], [3.662, 3.24, 15.313], [3.984, 0.674, 7.836], [2.973, 6.073, 6.4], [8.116, 2.613, 7.213], [3.692, 1.853, 5.477], [10.106, 5.522, 15.038], [1.846, 4.329, 9.501], [9.042, 3.619, 8.06], [3.614, 4.779, 5.577], [7.008, 1.477, 5.277], [4.031, 6.38, 10.412], [8.846, 6.849, 5.535], [1.821, 7.89, 10.6], [8.602, 4.282, 16.638], [8.65, 8.45, 7.686], [5.913, 5.393, 8.794], [3.673, 0.185, 9.318], [3.231, 0.411, 12.749], [9.198, 3.5, 11.191], [4.402, 3.445, 12.277], [5.506, 5.695, 10.392], [7.468, 1.378, 14.416], [5.35, 4.418, 11.422], [7.038, 2.917, 6.047], [7.768, 9.631, 9.927], [1.665, 5.462, 7.151], [4.877, 2.202, 15.481], [0.369, 5.758, 22.639], [8.1, 9.419, 13.7], [2.501, 4.013, 18.472], [8.009, 7.499, 20.63], [5.289, 0.504, 20.825], [3.536, 4.246, 16.605], [8.054, 2.248, 22.584], [4.055, 9.257, 18.955], [0.364, 2.258, 22.644], [4.984, 9.094, 16.901], [2.353, 7.752, 18.552], [-0.042, 5.881, 17.299], [5.023, 5.839, 17.19], [0.362, 9.261, 22.645], [6.761, 3.999, 22.212], [7.647, 7.556, 18.376], [9.318, 9.315, 19.021], [10.137, 0.55, 17.578], [3.679, 0.202, 16.754], [6.661, 5.542, 18.458], [8.009, 3.997, 20.626], [8.053, 9.244, 22.59], [5.288, 4.004, 20.822], [1.511, 7.509, 22.216], [0.039, 0.506, 20.828], [3.087, 0.637, 18.571], [2.759, 7.515, 20.629], [4.018, 2.374, 19.031], [3.595, 8.762, 15.047], [8.009, 0.496, 20.632], [5.288, 7.507, 20.824], [9.057, 2.306, 19.069], [6.71, 2.79, 15.711], [0.036, 7.509, 20.829], [4.173, 2.254, 21.111], [6.76, 7.499, 22.215], [0.991, 0.058, 15.493], [5.977, 4.648, 15.741], [1.509, 0.509, 22.219], [8.058, 5.743, 22.585], [9.424, 2.253, 21.113], [7.053, 2.207, 17.574], [5.612, 2.252, 22.639], [2.805, 9.26, 22.589], [7.915, 3.793, 14.204], [0.821, 4.028, 17.13], [7.966, 3.975, 18.555], [10.224, 9.094, 16.097], [0.699, 1.966, 16.399], [10.263, 8.061, 14.396], [5.983, 9.976, 15.422], [8.158, 0.511, 18.307], [2.76, 4.007, 20.626], [2.81, 5.759, 22.58], [2.807, 2.262, 22.588], [9.426, 5.753, 21.113], [0.916, 7.733, 17.036], [6.222, 7.45, 16.951], [3.998, 5.485, 18.929], [9.422, 9.256, 21.116], [6.758, 0.499, 22.216], [6.763, 9.498, 18.27], [5.616, 5.752, 22.636], [4.177, 5.756, 21.107], [9.23, 5.626, 18.929], [0.038, 4.004, 20.828], [1.469, 5.88, 18.685], [1.536, 9.631, 18.729], [1.514, 4.006, 22.214], [4.172, 9.256, 21.114], [5.611, 9.252, 22.642], [2.759, 0.513, 20.632], [8.666, 7.538, 12.202], [0.513, 6.666, 14.441], [1.981, 6.581, 14.638], [3.716, 7.425, 17.195], [8.718, 4.924, 11.709], [8.095, 2.397, 13.367], [8.092, 6.243, 11.641], [9.1, 8.293, 13.402], [2.34, 2.353, 15.153], [5.164, 5.171, 14.546], [2.958, 0.186, 14.701], [8.972, 7.44, 16.972], [0.323, 3.411, 11.438], [7.081, 8.784, 11.591], [0.143, 10.162, 18.739], [1.71, 2.04, 18.168], [8.56, 2.278, 12.005]]}, "run_times": ["melt and quench of 2 cells with the learned potential PET-MAD, 64 runs (161 atoms): 4,097 to 6,039 s each on 4 vCPUs (AMD EPYC).", "r²SCAN relaxation, 128 runs (161 atoms): 120 to 942 s each on 16 vCPUs (AMD EPYC, Intel Xeon).", "HSE06 single point, 4 runs (161 atoms): 430 to 622 s each on 16 vCPUs (AMD EPYC)."]}